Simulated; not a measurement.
{"formula": "KLi2Pu2O7", "space_group": "C2/m", "property": "effective masses", "method": {"name": "r²SCAN without spin–orbit coupling or phonons, as the bare bands' conductivity masses, averaged over each edge's carriers at 300 K", "program": "The DFT code and BoltzTraP2 26.3.1"}, "notes": ["A carrier's mass is the harmonic mean over directions.", "The distance to the next band is the least at one k-point, among the states within 0.1 eV of the edge.", "The moments are held in their order, which a real crystal may have lost at 300 K. Another order, even of nearly the same energy, can halve or double a heavy mass.", "Values are capped at 50 mₑ. A heavier mass is only rough, and the interpolation's noise can make it far too light.", "In reality an actinide's 5f bands are much changed by spin–orbit coupling and by correlation, which are left out, so the figures for any edge that is made of them are only a rough guide.", "Coordinates of k are in the reciprocal axes of the conventional cell.", "The remaining notes are on the crystal's structure and ground state.", "A partly filled 5f shell has several states in r²SCAN, and a calculation can end in one that is up to 0.1 eV per atom above the lowest, with another gap and another ranking of the magnetic orders. An order of the 5f electrons can distort a crystal far more here than it really does: in our tests it strained a cubic one by 3.5%.", "r²SCAN puts the filled 5f levels of plutonium too high and the empty ones too low, so the real gap may be much wider than r²SCAN's, as it was by 1.5 to 2 eV in our tests of three dioxides.", "r²SCAN can choose the wrong magnetic order, or give one to a crystal that really has none."], "caution": "Some of these results are doubtful; see the notes after them.", "values": {"electron_mass_mₑ": 4.3, "electron_masses_by_direction_mₑ": {"along b": 1.5, "along c": 30, "normal to the bc plane": "over 50"}, "electron_density_of_states_mass_mₑ": 7.0, "effective_density_of_conduction_states_at_300_K_per_cm3": 4.6e+20, "conduction_bottom_at": "zone-boundary point k = (0.5, 0.5, −0.5)", "distance_to_the_next_conduction_band_of_its_spin_eV": 0.18, "hole_mass_mₑ": 4.1, "hole_masses_by_direction_mₑ": {"along b": 1.7, "along c": 7.1, "normal to the bc plane": "over 50"}, "hole_density_of_states_mass_mₑ": 5.6, "effective_density_of_valence_states_at_300_K_per_cm3": 3.3e+20, "valence_top_at": "Γ", "distance_to_the_next_valence_band_of_its_spin_eV": 0.01}, "structure": {"cell": {"a": 18.239, "b": 4.285, "c": 8.456, "beta": 102.3}, "sites": [["K", "2a", 0, 0, 0], ["K", "2c", 0, 0, 0.5], ["Li", "4i", 0.2377, 0, 0.3843], ["Li", "4i", 0.2449, 0, 0.8441], ["Pu", "4i", 0.3794, 0, 0.1917], ["Pu", "4i", 0.3843, 0, 0.6927], ["O", "4i", 0.1165, 0, 0.3113], ["O", "4i", 0.1246, 0, 0.8104], ["O", "4i", 0.2719, 0, 0.1565], ["O", "4i", 0.2727, 0, 0.6231], ["O", "4i", 0.3734, 0, 0.9179], ["O", "4i", 0.3951, 0, 0.4662], ["O", "4i", 0.4929, 0, 0.2237]], "relaxed_in": "r²SCAN", "starting_structure": "a calculated one from the Alexandria database"}, "ground_state": {"method": "r²SCAN", "program": "dft", "energy_above_hull_meV_per_atom": 91, "magnetic_order": "antiferromagnetic"}, "notes_on_the_results": {"notes": ["Electrons, whose edge lies at the zone-boundary point k = (0.5, 0.5, −0.5): 1.50 mₑ along b, 29.8 along c and 4300 normal to the bc plane, with a harmonic mean of 4.28. Their density-of-states mass, with all bands and valleys, is 6.96 mₑ. At the edge's own wavevector, the next band of its spin lies 0.30 eV higher. Among the states within 0.1 eV of the edge, that vertical distance falls to about 0.18 eV.", "Holes, whose edge lies at Γ: 1.70 mₑ along b, 7.13 along c and 5600 normal to the bc plane, with a harmonic mean of 4.11. Their density-of-states mass, with all bands and valleys, is 5.58 mₑ. At the edge's own wavevector, the next band of its spin lies 0.14 eV lower. Among the states within 0.1 eV of the edge, that vertical distance falls to about 0.01 eV.", "The gap of these bands, 0.33 eV, is well under HSE06's, 1.92, so their edges may be other states than the real ones, or have other shapes.", "The remaining notes are on the crystal's structure and ground state.", "The crystal's relaxation began in space group I4/mmm with 12 atoms in the primitive cell, and didn't keep that symmetry.", "The ground state's moments on plutonium are the spins alone, without the orbital moments that spin–orbit coupling brings. The real moments on plutonium, and their order, may be quite different, or they may vanish."], "on_the_method": {"known_error": "We have no test on magnets or on bands as narrow as its electrons' and holes', whose masses depend strongly on the functional, and whose real carriers often hop as small polarons."}}, "run_times": {"this_property": ["r²SCAN single point with band energies, 6 runs (24 atoms, 144 k-points, spin-polarised): from 3.3 min (bands at 320 k-points) to 10 min (bands at 289 k-points) on 16 vCPUs, summing to 41 min.", "BoltzTraP2, band interpolation and Boltzmann transport (24 atoms, 14 bands, 331 irreducible k-points): 6 s on 4 vCPUs (Intel Xeon).", "Together these used 11 vCPU-hours."]}}